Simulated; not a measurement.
{"material": "amorphous Hf₆₇Lu₁₈Ta₉La₆ oxide", "family": "amorphous high-κ oxides", "design": {"base": "Hf", "second": "La", "second_percent": 6, "third": "Ta", "third_percent": 9, "fourth": "Lu", "fourth_percent": 18, "nitrogen": 0}, "nominal_atomic_percent": {"Hf": 22.91, "La": 2.05, "Lu": 6.15, "O": 65.81, "Ta": 3.08}, "method": "One cell of this glass, which learned potentials quenched from the melt and DFT then relaxed. One cell's values scatter about the glass's. Springs kept the hot anions from pairing. So fast a quench leaves more disorder than a real glass has, and the composition may really crystallise or unmix. VASP then calculated the cells in r²SCAN+rVV10 at one k-point, without spin. A cell counts as relaxed if no force is over 0.15 eV/Å. A learned potential proposes how the ions follow a strain or a field, and directions in which it slides are pinned. That can leave one cell's modulus a fifth too high. The moduli are Voigt's averages, an upper bound. Neighbours are counted within 1.32 times the cation's usual distance to its three nearest anions, and their means are over the cations. The mean bond length averages each kind of bond's median. The formation energy is from the elements' crystals and molecules, whose runs had their own cutoff and k-meshes, with no correction. The electrons' responses are plain r²SCAN's. The spectrum is of independent electrons on a finer mesh, with the empty bands raised by HSE06's shift. Tauc's line is fitted where α is 30,000 to 200,000 per cm, and no gap is given where it ends well below the cells' lowest transitions. The index is at 633 nm, from ε∞ in a finite field, with that spectrum's dispersion.", "check_against_measurements": {"summary": "Against measurements on dense films and bulk glasses of oxides and oxynitrides, this method's mean error, and its root-mean-square error in a change, were: density 1% low and 5% (45 cases); Young's modulus 18% low and 21% (29 cases); index 1% high and 3% (34 cases); dielectric constant κ 3% low and 37% (76 cases); Tauc gap 13% low and 23% (31 cases, and 1 with no value). Over amorphous materials of all sorts, they were 1% high and 2% for 50 bond lengths, and 1% high and 13% for 53 coordination numbers. No formation energy or thermal conductivity was compared.", "properties": {"density": {"bar": "met", "least_change_taken_as_resolved": "12%"}, "Young's modulus": {"bar": "missed, with an error in a change of 21% (23% among films), against a bar of 11% and 64% for predicting no change", "least_change_taken_as_resolved": "26%"}, "refractive index": {"bar": "missed, with an error in a change of 4.1% among films, against a bar of 3.5% and 19% for predicting no change", "least_change_taken_as_resolved": "7%"}, "dielectric constant κ": {"bar": "missed, with an error in a change of 37% (45% among films), against a bar of 15% and 90% for predicting no change", "least_change_taken_as_resolved": "57%"}, "Tauc gap": {"bar": "missed, with an error in a change of 23%, against a bar of 9% and 39% for predicting no change", "least_change_taken_as_resolved": "26%"}, "mean bond length": {"bar": "missed, with an error in a change of 2.7% among films, against a bar of 2% and 22% for predicting no change", "least_change_taken_as_resolved": "4%"}, "mean coordination number": {"bar": "missed, with an error in a change of 13% (15% among films), against a bar of 10% and 69% for predicting no change", "least_change_taken_as_resolved": "17%"}}}, "atoms_in_the_cell": {"Hf": 23, "La": 3, "Lu": 6, "O": 67, "Ta": 3}, "density_g_per_cm3": 9.051, "youngs_modulus_gpa": 138.602, "mean_coordination": 6.371, "mean_bond_length_angstrom": 2.15, "formation_energy_ev_per_atom": -3.71, "static_dielectric_constant": 18.005, "refractive_index": 2.073, "tauc_gap_ev": 5.422, "bulk_modulus_gpa": 115.772, "shear_modulus_gpa": 53.289, "electronic_dielectric_constant": 4.175, "hse06_gap_between_levels_at_gamma_ev": 5.416, "failures": [], "structure_from_the_learned_potential": {"cubic_cell_side_angstrom": 10.985, "positions_angstrom": {"Hf": [[9.661, 0.266, 10.896], [7.868, 7.951, 10.716], [6.259, 3.036, 3.619], [0.116, 7.866, 5.899], [5.329, 5.92, 1.172], [9.782, 5.545, 10.264], [4.518, 5.152, 8.983], [1.956, 5.281, 0.455], [9.074, 9.858, 7.645], [2.691, 10.429, 5.388], [4.025, 8.433, 9.974], [2.913, 7.7, 3.365], [4.039, 7.687, 6.781], [1.362, 4.869, 7.994], [7.259, 6.884, 7.433], [0.356, 10.585, 3.178], [2.195, 10.698, 0.359], [9.23, 4.764, 4.913], [4.572, 10.963, 2.541], [6.266, 10.566, 10.448], [6.212, 3.17, 6.927], [4.179, 1.047, 8.434], [5.918, 10.553, 5.544]], "La": [[6.795, 2.746, 0.062], [10.178, 7.091, 2.455], [6.587, 7.116, 3.933]], "Lu": [[7.742, 10.247, 2.751], [0.782, 8.18, 9.092], [3.459, 4.767, 5.302], [8.739, 1.34, 5.207], [0.87, 2.704, 5.347], [0.845, 0.535, 8.164]], "O": [[8.821, 5.137, 3.015], [2.642, 4.43, 9.554], [7.864, 5.946, 5.748], [5.808, 9.589, 3.658], [5.74, 4.72, 10.528], [2.811, 8.298, 8.304], [4.558, 7.404, 2.334], [6.286, 0.184, 1.437], [0.309, 10.448, 1.16], [4.281, 9.661, 6.361], [10.268, 4.55, 8.53], [1.596, 3.307, 0.984], [2.074, 8.821, 10.672], [10.395, 3.188, 3.68], [4.057, 6.715, 4.827], [7.201, 6.66, 1.123], [7.688, 9.238, 8.978], [9.798, 0.88, 7.157], [9.15, 8.01, 6.906], [3.348, 5.685, 7.295], [9.524, 0.19, 3.587], [2.614, 0.964, 1.98], [10.462, 10.058, 9.409], [7.883, 0.82, 10.133], [7.881, 10.479, 6.108], [6.163, 5.098, 7.567], [5.179, 7.199, 8.524], [4.803, 10.145, 9.022], [9.837, 7.434, 0.065], [1.116, 0.628, 4.713], [7.596, 3.252, 5.193], [6.815, 0.969, 4.182], [8.785, 3.996, 0.067], [2.389, 0.696, 9.667], [6.134, 8.024, 6.194], [2.452, 3.343, 3.877], [8.347, 8.296, 3.249], [0.811, 6.109, 9.909], [7.8, 2.842, 2.278], [8.406, 9.751, 0.682], [2.647, 0.678, 7.004], [5.204, 1.347, 10.161], [3.763, 6.478, 10.709], [4.057, 10.085, 0.707], [2.716, 9.703, 3.205], [2.214, 8.308, 5.472], [5.046, 3.414, 5.261], [1.517, 4.56, 5.992], [4.593, 3.131, 8.19], [0.867, 2.707, 7.637], [7.891, 2.867, 8.115], [10.775, 5.032, 1.121], [5.911, 8.553, 10.845], [8.179, 6.471, 9.276], [9.877, 3.196, 6.133], [0.181, 8.797, 3.911], [4.833, 2.166, 2.353], [0.263, 9.575, 7.086], [5.706, 1.098, 6.984], [5.884, 4.881, 2.88], [9.967, 1.791, 1.247], [0.675, 6.742, 7.423], [10.548, 6.268, 4.784], [3.681, 4.553, 1.51], [4.177, 0.464, 4.532], [10.407, 1.719, 9.566], [1.771, 6.628, 2.156]], "Ta": [[9.607, 3.507, 1.9], [9.763, 2.722, 8.098], [2.962, 2.888, 2.17]]}}, "structure_relaxed_by_dft": {"cubic_cell_side_angstrom": 10.965, "positions_angstrom": {"Hf": [[9.653, 0.266, 10.871], [7.858, 7.924, 10.708], [6.218, 3.013, 3.631], [0.119, 7.86, 5.885], [5.306, 5.908, 1.173], [9.751, 5.52, 10.241], [4.516, 5.138, 8.971], [1.944, 5.253, 0.456], [9.066, 9.846, 7.625], [2.694, 10.427, 5.364], [4.02, 8.419, 9.972], [2.901, 7.691, 3.361], [4.023, 7.692, 6.78], [1.37, 4.864, 7.977], [7.232, 6.904, 7.438], [0.378, 10.577, 3.151], [2.201, 10.681, 0.345], [9.192, 4.769, 4.918], [4.58, 10.933, 2.534], [6.263, 10.528, 10.422], [6.207, 3.16, 6.931], [4.184, 1.025, 8.398], [5.915, 10.505, 5.549]], "La": [[6.756, 2.718, 0.066], [10.172, 7.066, 2.455], [6.576, 7.108, 3.916]], "Lu": [[7.742, 10.236, 2.743], [0.762, 8.147, 9.111], [3.479, 4.761, 5.284], [8.741, 1.35, 5.178], [0.864, 2.717, 5.334], [0.85, 0.548, 8.124]], "O": [[8.797, 5.14, 3.013], [2.641, 4.41, 9.542], [7.84, 5.96, 5.752], [5.8, 9.559, 3.644], [5.74, 4.716, 10.516], [2.799, 8.281, 8.307], [4.533, 7.406, 2.312], [6.286, 0.199, 1.422], [0.312, 10.439, 1.134], [4.257, 9.67, 6.373], [10.25, 4.557, 8.513], [1.565, 3.286, 0.987], [2.076, 8.796, 10.682], [10.336, 3.163, 3.698], [4.068, 6.73, 4.822], [7.194, 6.641, 1.152], [7.675, 9.183, 8.948], [9.774, 0.9, 7.152], [9.144, 7.993, 6.901], [3.343, 5.681, 7.291], [9.525, 0.173, 3.576], [2.589, 0.94, 1.982], [10.444, 10.042, 9.376], [7.874, 0.805, 10.094], [7.88, 10.459, 6.089], [6.142, 5.098, 7.536], [5.182, 7.193, 8.507], [4.807, 10.103, 8.987], [9.839, 7.426, 0.036], [1.123, 0.64, 4.687], [7.563, 3.265, 5.195], [6.807, 0.961, 4.168], [8.761, 3.974, 0.069], [2.402, 0.678, 9.629], [6.123, 8.061, 6.184], [2.453, 3.33, 3.868], [8.362, 8.289, 3.258], [0.81, 6.074, 9.887], [7.761, 2.857, 2.291], [8.385, 9.732, 0.66], [2.654, 0.721, 6.962], [5.193, 1.316, 10.136], [3.759, 6.454, 10.683], [4.067, 10.074, 0.686], [2.729, 9.695, 3.201], [2.221, 8.298, 5.471], [5.019, 3.357, 5.274], [1.51, 4.588, 5.968], [4.599, 3.113, 8.202], [0.867, 2.726, 7.63], [7.86, 2.873, 8.149], [10.75, 5.016, 1.116], [5.901, 8.516, 10.835], [8.152, 6.444, 9.267], [9.844, 3.223, 6.152], [0.229, 8.778, 3.88], [4.826, 2.156, 2.325], [0.246, 9.588, 7.035], [5.712, 1.085, 6.971], [5.818, 4.871, 2.909], [9.925, 1.774, 1.262], [0.681, 6.74, 7.408], [10.515, 6.266, 4.783], [3.675, 4.523, 1.478], [4.193, 0.465, 4.517], [10.404, 1.72, 9.569], [1.773, 6.606, 2.144]], "Ta": [[9.566, 3.506, 1.903], [9.735, 2.728, 8.102], [2.954, 2.865, 2.156]]}}, "run_times": ["melt and quench on the learned potential PET-MAD-S 1.6 (with VASP's single points, to correct its pressure), 6 runs (97 to 103 atoms): 4,805 to 10,837 s each on 4 vCPUs (AMD EPYC, Intel Xeon).", "r²SCAN+rVV10 relaxation in VASP, 6 runs (97 to 103 atoms): 922 to 7,619 s each on 16 vCPUs (AMD EPYC, Intel Xeon).", "r²SCAN response to a field in VASP, 4 runs (97 to 102 atoms): 1,913 to 4,032 s each on 16 vCPUs (AMD EPYC, Intel Xeon).", "r²SCAN+rVV10 force constants in VASP, 4 runs (97 to 102 atoms): 1,581 to 2,557 s each on 16 vCPUs (AMD EPYC, Intel Xeon).", "r²SCAN+rVV10 elastic constants in VASP, 6 runs (97 to 103 atoms): 1,265 to 2,853 s each on 16 vCPUs (AMD EPYC, Intel Xeon).", "HSE06 levels in VASP, 4 runs (97 to 102 atoms): 390 to 707 s each on 16 vCPUs (AMD EPYC).", "r²SCAN optical spectrum in VASP, 4 runs (97 to 102 atoms): 797 to 1,792 s each on 16 vCPUs (AMD EPYC, Intel Xeon)."]}